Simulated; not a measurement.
{"formula": "Rb2Tl2Se3", "space_group": "C2/m", "property": "refractive index and optical absorption", "method": {"name": "r²SCAN+rVV10 by independent particles, moved to HSE06's gap, without excitons, local fields, phonons or spin–orbit coupling", "program": "dft", "known_error": "In our tests on 54 crystals with direct gaps over 1.2 eV, it missed the refractive index measured below the gap by 3% on average, while Abbe numbers were about a quarter too high, and absorption near the edge was often only half the measured."}, "notes": ["If p, d or f levels of Tl form a band edge, spin–orbit coupling mixes them, which can shrink the spread between polarisations.", "Coordinates of k are in the reciprocal axes of the conventional cell."], "caution": "The crystal's structure or ground state is in some doubt; see the notes after the results.", "values": {"refractive_index_at_long_wavelengths": 3.02, "electronic_permittivity": 10.1, "refractive_index_at_589_nm": 1.9, "refractive_index_at_589_nm_by_polarisation": {"at 49° from a": 0.14, "at 23° from c": 2.54, "along b": 3.03}, "birefringence_at_long_wavelengths": 2.116, "birefringence_at_589_nm": 2.891, "abbe_number": null, "onset_of_direct_absorption_at_1_per_μm_eV": 1.02, "onset_above_band_gap_eV": 0.34, "onset_of_direct_absorption_at_10_per_μm_eV": 1.26, "direct_absorption_at_589_nm_per_μm": null, "efficiency_of_an_ideal_solar_cell_0.5_μm_thick_by_direct_absorption_percent": 17.1}, "structure": {"cell": {"a": 16.483, "b": 4.578, "c": 7.827, "beta": 115.8}, "sites": [["Rb", "4i", 0.3962, 0, 0.1591], ["Tl", "4i", 0.1698, 0, 0.2998], ["Se", "2a", 0, 0, 0], ["Se", "4i", 0.2161, 0, 0.6935]], "relaxed_in": "r²SCAN+rVV10", "starting_structure": "a calculated one from the Alexandria database"}, "ground_state": {"method": "r²SCAN+rVV10", "program": "dft", "energy_above_hull_meV_per_atom": 74, "magnetic_order": "none"}, "notes_on_the_results": {"notes": ["Every transition is moved up by 0.24 eV, which makes the least direct gap 1.01 eV, as in HSE06. The band gap in HSE06 is 0.68 eV, and without phonons nothing is absorbed between the two.", "The transition across r²SCAN+rVV10's least direct gap, at a point near k = (0.33, 0, 0.13), is allowed: its Kane energy 2|p|²/m is 1.32 eV, as a mean over polarisations.", "Some polarisation reaches 1 per μm at 1.01 eV, and at 1.63 eV all of them do, a spread of 0.62 eV. The first polarisation lies at 50° from a and the last along b, 90° apart.", "Up to 8 eV, the mean ε₂, smoothed by 0.1 eV, has peaks of 18 at 1.8 eV, 3.7 at 3.4 eV and 6.1 at 5.9 eV.", "Light of 589 nm lies above the direct gap, so the index there is the real part of a complex one, which we haven't tested and which can change fast with the wavelength. The mean index doesn't rise from 656 nm to 486, where it is 3.30 and 1.88, so it has no Abbe number.", "The mean indices, the absorption, its onsets and the efficiency are from n and k averaged over the three principal polarisations, whose permittivities are the eigenvalues of the complex tensor. The electronic permittivity is the mean of those eigenvalues in the static limit, and so needn't be the mean index squared. At 589 nm the three polarisations have indices of 0.14, 2.54 and 3.03, and coefficients 4πk/λ of 122, 3.8 and 3.1 per μm. The onsets that are given for single polarisations are for linear ones, which needn't be these. Where the polarisations differ much, a real film or powder can be far from their mean, depending on its grains' size and orientation. For the first polarisation, ε₁ is negative, and a flat face would reflect 98% of the light, so the coefficient says how fast light dies away inside the crystal, and not how much of a beam is absorbed. No mean absorption is given at that wavelength, since at least one polarisation both absorbs and has a negative ε₁, with a reflectance of over 90%, so its coefficient is no fair measure of its absorption. Strong transitions at lower photon energies push at least one polarisation's ε₁ near or below zero there. Local fields and those transitions' lifetimes would move and weaken that resonance, so the values at this wavelength are only rough.", "Sunlight (AM1.5G) offers 61.1 mA/cm² above the band gap of 0.68 eV, of which a film 500 nm thick on a mirror, with no reflection at its front, absorbs 46.9 by direct transitions. With only the radiative loss of a perfect absorber with that gap, a film's efficiency would be 17.1%.", "The onsets share the error of HSE06's gap. In our tests on 27 semiconductors to which it gave under 1 eV, HSE06 missed the measured gap by 0.2 eV on average.", "The remaining notes are on the crystal's structure and ground state.", "In r²SCAN+rVV10, a gap as narrow as this crystal's is often half the real one, or less."]}, "run_times": {"this_property": ["HSE06 single point with band energies, 2 runs (7 atoms, 72 k-points): 13 s (bands at 9 k-points) and 29 s (bands at 1 k-point) on 16 vCPUs.", "r²SCAN+rVV10 single point with independent-particle optics (7 atoms, 135 k-points, 92 bands, k·p interpolation between the k-points): 67 s on 4 vCPUs (Intel Xeon).", "r²SCAN+rVV10 single point with independent-particle optics (7 atoms, 135 k-points, 1 k-point for the optics, 13 empty bands): 43 s on 4 vCPUs (Intel Xeon).", "Together these used 19 vCPU-minutes."]}}